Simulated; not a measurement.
{"formula": "KAg2PtF8", "space_group": "P-1", "property": "refractive index and optical absorption", "method": {"name": "r²SCAN by independent particles, moved to HSE06's gap, without excitons, local fields, phonons or spin–orbit coupling", "program": "dft", "known_error": "We have no test on magnets, and in our tests on 54 other crystals with direct gaps over 1.2 eV, it missed the refractive index measured below the gap by 3% on average."}, "notes": ["The onsets share the error of HSE06's gap. We have no test on such magnets, and in our tests on 44 magnetic insulators of 3d metals HSE06 missed the measured gap by 0.7 eV on average.", "The remaining notes are on the crystal's structure and ground state.", "r²SCAN can choose the wrong magnetic order, or give one to a crystal that really has none."], "caution": "Some of these results are doubtful; see the notes after them.", "values": {"refractive_index_at_long_wavelengths": 2.07, "electronic_permittivity": 4.46, "refractive_index_at_589_nm": 1.62, "refractive_index_at_589_nm_by_polarisation": {"nearly perpendicular to the ab plane": 1.06, "nearly perpendicular to the bc plane": 1.63, "at 4° from b": 2.15}, "birefringence_at_long_wavelengths": 0.907, "birefringence_at_589_nm": 1.09, "abbe_number": null, "onset_of_direct_absorption_at_1_per_μm_eV": 1.36, "onset_above_band_gap_eV": 0.03, "onset_of_direct_absorption_at_10_per_μm_eV": 1.38, "direct_absorption_at_589_nm_per_μm": 7.1, "efficiency_of_an_ideal_solar_cell_0.5_μm_thick_by_direct_absorption_percent": 28.4}, "structure": {"cell": {"a": 4.543, "b": 5.329, "c": 7.416, "alpha": 91.38, "beta": 90.78, "gamma": 97.2}, "sites": [["K", "1a", 0, 0, 0], ["Ag", "2i", 0.479, 0.4975, 0.7574], ["Pt", "1b", 0, 0, 0.5], ["F", "2i", 0.1021, 0.7718, 0.308], ["F", "2i", 0.1175, 0.7827, 0.6884], ["F", "2i", 0.3705, 0.2307, 0.501], ["F", "2i", 0.5186, 0.269, -0.0025]], "relaxed_in": "r²SCAN", "starting_structure": "a calculated one from the Alexandria database"}, "ground_state": {"method": "r²SCAN", "program": "dft", "energy_above_hull_meV_per_atom": 54, "magnetic_order": "antiferromagnetic"}, "notes_on_the_results": {"notes": ["Every transition is moved up by 0.78 eV, which makes the least direct gap 1.36 eV, as in HSE06. The band gap in HSE06 is 1.32 eV, and without phonons nothing is absorbed between the two.", "The transition across r²SCAN's least direct gap is weak: its Kane energy 2|p|²/m is 0.08 eV, as a mean over polarisations. No transition at that point up to 3.0 eV higher has a mean Kane energy of 1 eV. But absorption is strong just above that gap, so the transition across the least direct gap doesn't describe the edge.", "Some polarisation reaches 1 per μm at 1.36 eV, and at 1.62 eV all of them do, a spread of 0.26 eV. The first polarisation lies nearly perpendicular to the ab plane and the last at 41° from c, 38° apart. In between, the strongest absorption falls back to 0.47 per μm, at 1.58 eV.", "Up to 8 eV, the mean ε₂, smoothed by 0.1 eV, has peaks of 10 at 1.4 eV, 0.94 at 2.2 eV, 2.6 at 3.6 eV and 2.5 at 4.4 eV.", "Light of 589 nm lies above the direct gap, so the index there is the real part of a complex one, which we haven't tested and which can change fast with the wavelength. The mean index rises by 0.0663 from 656 to 486 nm, for an Abbe number of 9.3, which doesn't count, since the crystal absorbs at or near those wavelengths.", "The mean indices, the absorption, its onsets and the efficiency are from n and k averaged over the three principal polarisations, whose permittivities are the eigenvalues of the complex tensor. The electronic permittivity is the mean of those eigenvalues in the static limit, and so needn't be the mean index squared. At 589 nm the three polarisations have indices of 1.07, 1.63 and 2.15, and coefficients 4πk/λ of 12, 4.1 and 5.5 per μm. The onsets that are given for single polarisations are for linear ones, which needn't be these. Where the polarisations differ much, a real film or powder can be far from their mean, depending on its grains' size and orientation.", "Sunlight (AM1.5G) offers 35.3 mA/cm² above the band gap of 1.32 eV, of which a film 500 nm thick on a mirror, with no reflection at its front, absorbs 30.1. With only the radiative loss of a perfect absorber with that gap, a film's efficiency would be 28.4%. That is as uncertain as the absorption near the edge.", "At photon energies where a polarisation has a negative ε₁ and an ε₂ under 0.05, it reflects light and hardly absorbs it, so its k counts as zero in the absorption, the onsets and the efficiency. That holds for a uniform film, and for these smeared lines, which have no far tails. Lines with tails could absorb much of that light, and so could a film of very fine grains, unless all three ε₁ are negative. Counting that k would raise the efficiency from 28.4 to 30.9%. Part of the solar current comes from photon energies at which a polarisation has a negative ε₁, and a flat face would reflect over 90% of its light. Leaving those k out would lower the efficiency from 28.4 to 25.3%.", "The shift exceeds the gap that it corrects, so the strength of the absorption near the edge is uncertain. Where that absorption is strong, the index is uncertain too, even at long wavelengths. In a magnet one shift for all transitions is crude, and those within an ion's own shell, which colour many such crystals, are missing. If p, d or f levels of Pt form a band edge, spin–orbit coupling mixes them, which can brighten a weak or forbidden transition, though not one that parity forbids, and can shrink the spread between polarisations.", "The remaining notes are on the crystal's structure and ground state.", "Where a spin is spread over several atoms, as here, the gap in r²SCAN was typically about half of HSE06's in our tests."]}, "run_times": {"this_property": ["HSE06 single point with band energies (24 atoms, 20 k-points, bands at 6 k-points, spin-polarised): 1.8 min on 16 vCPUs (Intel Xeon).", "r²SCAN single point with independent-particle optics (24 atoms, 120 k-points, 60-point k-mesh for the optics, 206 bands, k·p interpolation between the k-points, spin-polarised): 53 s on 16 vCPUs (AMD EPYC).", "r²SCAN single point with independent-particle optics (24 atoms, 120 k-points, 1 k-point for the optics, 42 empty bands, spin-polarised): 81 s on 16 vCPUs (Intel Xeon).", "Together these used 65 vCPU-minutes."]}}